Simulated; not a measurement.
{"series": "N atoms in place of O in amorphous In–Zn oxide (In:Zn = 2:1)", "what_changes": "the site, named by the metals about the O that was taken out", "about": "These values are gathered from the members' own records, and the series may have further members that aren't given here. A pair of members is compared in the methods that have both. The methods disagree on it if two put it in opposite orders, each by more than any stated margin, and it's otherwise too close to tell if one is within that margin. Signs are counted likewise. A percentage is null where the mean size is within the margin. Agreement between methods doesn't show that they're right.", "quantities": [{"quantity": "the level (+1/−1) from the conduction edge, in eV", "methods_and_checks": ["Plane-wave PAW DFT in our DFT code, in periodic amorphous cells of about 72 metal atoms that a learned potential quenched and r²SCAN relaxed. r²SCAN found the structures, and the hybrids are single points there. DD-PBE0 has 1/ε∞ of exact exchange, and HISS is a double range-separated hybrid. Each site is an O that was chosen at random, apart from its cell's others. \"HSE06, relaxed\" is no single point, but has each structure converged again in HSE06. At each charge DFT relaxed starting structures about the site. Where a first round of those gave a form of the wanted sort, with an even number of electrons, a learned potential proposed more. The lowest form of that sort was taken, which needn't be the lowest in the cell. Where hops were searched, it then settled, step by step, into any lower minimum that it reaches with its charge kept, either over less than 0.2 eV or, if that minimum is no hop away, by a way no higher than its lowest hop. The film wasn't annealed about it. At −1 it's the ion N³⁻ at the chosen O's site, or within 2.5 Å of it. At 0 that N has one hole, and at +1 it's bonded to a neighbouring O, wherever the two then lie. A lone N with two holes, or one that is bonded to several O, wasn't searched. A single hole counts as trapped if two atoms have at least 0.45 of its spin in r²SCAN, by Hirshfeld's moments. r²SCAN tends to spread a hole, and to distort the film too little about it. It may find none where a hybrid would, and the hybrids' single points may bind one too weakly. That, or a missed form, would make the correlation energy U too low. A formation energy has the Fermi level at the same method's conduction edge, counts N from ½N₂ and O from ½O₂ at rest, and has Kumagai and Oba's correction for a charge's images. A level (q/q′) is the Fermi level at which those charges' lowest forms tie. Unless they say otherwise, levels are counted from the same method's conduction edge in the perfect cell, with its atoms at rest, so a positive one is in the band. The valence edge is that cell's highest filled level, and a level under it means that the holes would rather be in the band. Two charges' forms may lie at different places, and what is calculated from both then includes the energy of that move. A site that has no such form, as one that traps nothing, has no value. At 30 sites of ten such defects in three compositions, r²SCAN's search was repeated with up to twice the starts and other random shakes. Of their 55 forms, 51 kept their energy within 0.05 eV. The other four differed by 0.3 to 0.5 eV (20 to 35% of r²SCAN's mean gap), two each way, so a search can miss a lower form. In cells four times as large, relaxed again in r²SCAN at the lower cutoff and with no new search, 55 formation energies moved by 0.13 eV, and 39 levels by 0.12 (root mean squares; both about 9% of that gap). Those of charged added O, of two holes and of two trapped electrons moved by up to 0.5. At the same structures, 16 r²SCAN levels differed in VASP by 0.04 eV, and 47 formation energies by 0.08 (root mean squares; 3 and 6% of that gap). From each method's conduction edge, 27 two-electron levels of added O, and of N, F or Cl in an O's place, lay on average 0.60 eV higher in r²SCAN than in the RPA with G₀W₀'s edge, and 0.42 higher in HSE06 (20 and 14% of G₀W₀'s gap). DD-PBE0's and HISS's differed from the RPA's by 2 and 4% of it (root mean squares). No energy or level of this defect in an amorphous film was compared with a measurement, so those and their trends with composition are unchecked. In crystals, the enthalpies of making Zn₃N₂, GaN and InN from their metals' oxides and N₂, with O₂ given off, were compared with measured ones, at 298 K and with r²SCAN's harmonic modes. HSE06's were 8% too low (0.39 eV for each N; a root mean square), which misses our bar of 0.2 eV, DD-PBE0's 8%, r²SCAN's 6% and HISS's 3%. HSE06's changes between metals were off by 22% of the measured changes, within our bar of 50%. In crystalline ZnO, the (0/−1) level's depth under the conduction edge was compared with a measured optical threshold. HSE06's was 45% too shallow (0.95 eV), which misses our bar of 0.3 eV, r²SCAN's 72%, DD-PBE0's 30% and HISS's 27%, though a threshold can overstate a level's depth. There HSE06 puts most of the neutral form's hole on N, as is observed. The level's change between oxides is unchecked. HSE06's gap of amorphous InGaZnO₄ is 21% under measured ones, and DD-PBE0's and HISS's are 8 to 9% over."], "members": [{"member": "cell 1, site 108 (In2Zn2)", "r²SCAN": -0.51, "HSE06": -0.61, "DD-PBE0": -0.9, "HISS": -0.96, "HSE06, relaxed": -0.66}, {"member": "cell 1, site 95 (In3)", "r²SCAN": -0.27, "HSE06": -0.49, "DD-PBE0": -0.78, "HISS": -0.98, "HSE06, relaxed": -0.55}, {"member": "cell 2, site 156 (In3Zn)", "note": "One of its forms is shallow in r²SCAN.", "r²SCAN": -0.07, "HSE06": -0.2, "DD-PBE0": -0.49, "HISS": -0.57, "HSE06, relaxed": -0.23}, {"member": "cell 2, site 93 (In4)", "note": "Its charges' forms lie 2.6 Å apart. One of its forms is shallow in r²SCAN.", "r²SCAN": 0.03, "HSE06": -0.13, "DD-PBE0": -0.42, "HISS": -0.55, "HSE06, relaxed": -0.18}, {"member": "cell 3, site 109 (In4)", "r²SCAN": 0.07, "HSE06": -0.08, "DD-PBE0": -0.36, "HISS": -0.51, "HSE06, relaxed": -0.11}, {"member": "cell 3, site 147 (In3Zn)", "r²SCAN": 0.15, "HSE06": 0.06, "DD-PBE0": -0.23, "HISS": -0.28, "HSE06, relaxed": 0.03}, {"member": "cell 4, site 144 (In3Zn)", "note": "One of its forms is shallow in r²SCAN.", "r²SCAN": -0.37, "HSE06": -0.51, "DD-PBE0": -0.79, "HISS": -0.87, "HSE06, relaxed": -0.55}, {"member": "cell 4, site 82 (In2Zn2)", "note": "One of its forms is shallow in r²SCAN.", "r²SCAN": -0.3, "HSE06": -0.37, "DD-PBE0": -0.66, "HISS": -0.69, "HSE06, relaxed": -0.41}, {"member": "cell 5, site 141 (In2Zn2)", "note": "Its defect led to a lower form of the cell. One of its forms is shallow in r²SCAN.", "r²SCAN": -0.2, "HSE06": -0.47, "DD-PBE0": -0.75, "HISS": -0.96, "HSE06, relaxed": -0.51}, {"member": "cell 5, site 156 (In4)", "r²SCAN": -0.01, "HSE06": -0.17, "DD-PBE0": -0.46, "HISS": -0.62, "HSE06, relaxed": -0.2}, {"member": "cell 6, site 158 (In3)", "note": "Its charges' forms lie 2.6 Å apart.", "r²SCAN": 0.14, "HSE06": 0.06, "DD-PBE0": -0.23, "HISS": -0.27, "HSE06, relaxed": 0.01}, {"member": "cell 6, site 77 (InZn2)", "note": "One of its forms is shallow in r²SCAN.", "r²SCAN": -0.05, "HSE06": -0.16, "DD-PBE0": -0.45, "HISS": -0.53, "HSE06, relaxed": -0.2}, {"member": "cell 7, site 121 (In2Zn)", "r²SCAN": -0.27, "HSE06": -0.37, "DD-PBE0": -0.66, "HISS": -0.79, "HSE06, relaxed": -0.41}, {"member": "cell 7, site 147 (In3Zn)", "note": "One of its forms is shallow in r²SCAN.", "r²SCAN": 0.15, "HSE06": -0.03, "DD-PBE0": -0.31, "HISS": -0.45, "HSE06, relaxed": -0.07}, {"member": "cell 8, site 105 (In4)", "note": "Its charges' forms lie 2.4 Å apart. One of its forms is shallow in r²SCAN.", "r²SCAN": 0.41, "HSE06": 0.29, "DD-PBE0": 0.0, "HISS": -0.07, "HSE06, relaxed": 0.26}, {"member": "cell 8, site 97 (In3)", "r²SCAN": -0.24, "HSE06": -0.57, "DD-PBE0": -0.86, "HISS": -1.17, "HSE06, relaxed": -0.61}], "agreement": {"margin": 0.05, "all methods": {"on_each_member's_sign": {"agree": 8, "disagree": 5, "too_close_to_tell": 3}, "on_each_pair's_order": {"agree": 92, "disagree": 7, "too_close_to_tell": 21}}, "HSE06 against r²SCAN": {"on_each_member's_sign": {"agree": 11, "disagree": 1, "too_close_to_tell": 4}, "on_each_pair's_order": {"agree": 96, "disagree": 4, "too_close_to_tell": 20}, "mean_difference": -0.151, "mean_absolute_difference_as_percent_of_the_mean_size": 74.4, "mean_absolute_difference_in_changes_between_members_as_percent_of_their_mean_size": 27.7}, "DD-PBE0 against r²SCAN": {"on_each_member's_sign": {"agree": 8, "disagree": 4, "too_close_to_tell": 4}, "on_each_pair's_order": {"agree": 96, "disagree": 4, "too_close_to_tell": 20}, "mean_difference": -0.438, "mean_absolute_difference_as_percent_of_the_mean_size": 216.4, "mean_absolute_difference_in_changes_between_members_as_percent_of_their_mean_size": 26.9}, "HISS against r²SCAN": {"on_each_member's_sign": {"agree": 8, "disagree": 5, "too_close_to_tell": 3}, "on_each_pair's_order": {"agree": 93, "disagree": 7, "too_close_to_tell": 20}, "mean_difference": -0.558, "mean_absolute_difference_as_percent_of_the_mean_size": 275.6, "mean_absolute_difference_in_changes_between_members_as_percent_of_their_mean_size": 56.0}, "HSE06, relaxed against r²SCAN": {"on_each_member's_sign": {"agree": 9, "disagree": 2, "too_close_to_tell": 5}, "on_each_pair's_order": {"agree": 95, "disagree": 4, "too_close_to_tell": 21}, "mean_difference": -0.191, "mean_absolute_difference_as_percent_of_the_mean_size": 94.1, "mean_absolute_difference_in_changes_between_members_as_percent_of_their_mean_size": 28.3}}}, {"quantity": "the level (+1/0) from the conduction edge, in eV", "methods_and_checks": ["Plane-wave PAW DFT in our DFT code, in periodic amorphous cells of about 72 metal atoms that a learned potential quenched and r²SCAN relaxed. r²SCAN found the structures, and the hybrids are single points there. DD-PBE0 has 1/ε∞ of exact exchange, and HISS is a double range-separated hybrid. Each site is an O that was chosen at random, apart from its cell's others. \"HSE06, relaxed\" is no single point, but has each structure converged again in HSE06. At each charge DFT relaxed starting structures about the site. Where a first round of those gave a form of the wanted sort, with an even number of electrons, a learned potential proposed more. The lowest form of that sort was taken, which needn't be the lowest in the cell. Where hops were searched, it then settled, step by step, into any lower minimum that it reaches with its charge kept, either over less than 0.2 eV or, if that minimum is no hop away, by a way no higher than its lowest hop. The film wasn't annealed about it. At −1 it's the ion N³⁻ at the chosen O's site, or within 2.5 Å of it. At 0 that N has one hole, and at +1 it's bonded to a neighbouring O, wherever the two then lie. A lone N with two holes, or one that is bonded to several O, wasn't searched. A single hole counts as trapped if two atoms have at least 0.45 of its spin in r²SCAN, by Hirshfeld's moments. r²SCAN tends to spread a hole, and to distort the film too little about it. It may find none where a hybrid would, and the hybrids' single points may bind one too weakly. That, or a missed form, would make the correlation energy U too low. A formation energy has the Fermi level at the same method's conduction edge, counts N from ½N₂ and O from ½O₂ at rest, and has Kumagai and Oba's correction for a charge's images. A level (q/q′) is the Fermi level at which those charges' lowest forms tie. Unless they say otherwise, levels are counted from the same method's conduction edge in the perfect cell, with its atoms at rest, so a positive one is in the band. The valence edge is that cell's highest filled level, and a level under it means that the holes would rather be in the band. Two charges' forms may lie at different places, and what is calculated from both then includes the energy of that move. A site that has no such form, as one that traps nothing, has no value. At 30 sites of ten such defects in three compositions, r²SCAN's search was repeated with up to twice the starts and other random shakes. Of their 55 forms, 51 kept their energy within 0.05 eV. The other four differed by 0.3 to 0.5 eV (20 to 35% of r²SCAN's mean gap), two each way, so a search can miss a lower form. In cells four times as large, relaxed again in r²SCAN at the lower cutoff and with no new search, 55 formation energies moved by 0.13 eV, and 39 levels by 0.12 (root mean squares; both about 9% of that gap). Those of charged added O, of two holes and of two trapped electrons moved by up to 0.5. At the same structures, 16 r²SCAN levels differed in VASP by 0.04 eV, and 47 formation energies by 0.08 (root mean squares; 3 and 6% of that gap). From each method's conduction edge, 27 two-electron levels of added O, and of N, F or Cl in an O's place, lay on average 0.60 eV higher in r²SCAN than in the RPA with G₀W₀'s edge, and 0.42 higher in HSE06 (20 and 14% of G₀W₀'s gap). DD-PBE0's and HISS's differed from the RPA's by 2 and 4% of it (root mean squares). No energy or level of this defect in an amorphous film was compared with a measurement, so those and their trends with composition are unchecked. In crystals, the enthalpies of making Zn₃N₂, GaN and InN from their metals' oxides and N₂, with O₂ given off, were compared with measured ones, at 298 K and with r²SCAN's harmonic modes. HSE06's were 8% too low (0.39 eV for each N; a root mean square), which misses our bar of 0.2 eV, DD-PBE0's 8%, r²SCAN's 6% and HISS's 3%. HSE06's changes between metals were off by 22% of the measured changes, within our bar of 50%. In crystalline ZnO, the (0/−1) level's depth under the conduction edge was compared with a measured optical threshold. HSE06's was 45% too shallow (0.95 eV), which misses our bar of 0.3 eV, r²SCAN's 72%, DD-PBE0's 30% and HISS's 27%, though a threshold can overstate a level's depth. There HSE06 puts most of the neutral form's hole on N, as is observed. The level's change between oxides is unchecked. HSE06's gap of amorphous InGaZnO₄ is 21% under measured ones, and DD-PBE0's and HISS's are 8 to 9% over."], "members": [{"member": "cell 1, site 108 (In2Zn2)", "r²SCAN": -0.72, "HSE06": -0.53, "DD-PBE0": -0.82, "HISS": -0.8, "HSE06, relaxed": -0.58}, {"member": "cell 1, site 95 (In3)", "r²SCAN": -0.45, "HSE06": -0.65, "DD-PBE0": -0.94, "HISS": -1.38, "HSE06, relaxed": -0.71}, {"member": "cell 2, site 156 (In3Zn)", "r²SCAN": -0.11, "HSE06": -0.01, "DD-PBE0": -0.3, "HISS": -0.38, "HSE06, relaxed": -0.07}, {"member": "cell 2, site 93 (In4)", "note": "Its charges' forms lie 2.5 Å apart.", "r²SCAN": 0.12, "HSE06": 0.13, "DD-PBE0": -0.16, "HISS": -0.36, "HSE06, relaxed": 0.09}, {"member": "cell 3, site 109 (In4)", "r²SCAN": 0.28, "HSE06": 0.25, "DD-PBE0": -0.04, "HISS": -0.33, "HSE06, relaxed": 0.23}, {"member": "cell 3, site 147 (In3Zn)", "r²SCAN": 0.95, "HSE06": 1.07, "DD-PBE0": 0.77, "HISS": 0.67, "HSE06, relaxed": 1.05}, {"member": "cell 4, site 144 (In3Zn)", "r²SCAN": -0.56, "HSE06": -0.46, "DD-PBE0": -0.75, "HISS": -0.85, "HSE06, relaxed": -0.5}, {"member": "cell 4, site 82 (In2Zn2)", "r²SCAN": -0.51, "HSE06": -0.36, "DD-PBE0": -0.65, "HISS": -0.73, "HSE06, relaxed": -0.39}, {"member": "cell 5, site 141 (In2Zn2)", "note": "Its defect led to a lower form of the cell.", "r²SCAN": -0.21, "HSE06": -0.39, "DD-PBE0": -0.67, "HISS": -1.04}, {"member": "cell 5, site 156 (In4)", "r²SCAN": 0.12, "HSE06": 0.09, "DD-PBE0": -0.2, "HISS": -0.48, "HSE06, relaxed": 0.07}, {"member": "cell 6, site 158 (In3)", "note": "Its charges' forms lie 2.5 Å apart.", "r²SCAN": 0.07, "HSE06": 0.18, "DD-PBE0": -0.12, "HISS": -0.27, "HSE06, relaxed": 0.16}, {"member": "cell 6, site 77 (InZn2)", "note": "One of its forms is shallow in r²SCAN.", "r²SCAN": -0.27, "HSE06": -0.26, "DD-PBE0": -0.55, "HISS": -0.77, "HSE06, relaxed": -0.28}, {"member": "cell 7, site 121 (In2Zn)", "r²SCAN": -0.19, "HSE06": -0.22, "DD-PBE0": -0.51, "HISS": -0.79, "HSE06, relaxed": -0.25}, {"member": "cell 7, site 147 (In3Zn)", "note": "One of its forms is shallow in r²SCAN.", "r²SCAN": -0.08, "HSE06": -0.19, "DD-PBE0": -0.48, "HISS": -0.77, "HSE06, relaxed": -0.23}, {"member": "cell 8, site 105 (In4)", "note": "Its charges' forms lie 2.3 Å apart.", "r²SCAN": 0.48, "HSE06": 0.47, "DD-PBE0": 0.18, "HISS": -0.05, "HSE06, relaxed": 0.45}, {"member": "cell 8, site 97 (In3)", "note": "Its charges' forms lie 2.2 Å apart.", "r²SCAN": -0.34, "HSE06": -0.68, "DD-PBE0": -0.97, "HISS": -1.57, "HSE06, relaxed": -0.71}], "agreement": {"margin": 0.05, "all methods": {"on_each_member's_sign": {"agree": 10, "disagree": 4, "too_close_to_tell": 2}, "on_each_pair's_order": {"agree": 88, "disagree": 14, "too_close_to_tell": 18}}, "HSE06 against r²SCAN": {"on_each_member's_sign": {"agree": 15, "disagree": 0, "too_close_to_tell": 1}, "on_each_pair's_order": {"agree": 103, "disagree": 7, "too_close_to_tell": 10}, "mean_difference": -0.00875, "mean_absolute_difference_as_percent_of_the_mean_size": 31.5, "mean_absolute_difference_in_changes_between_members_as_percent_of_their_mean_size": 33.7}, "DD-PBE0 against r²SCAN": {"on_each_member's_sign": {"agree": 12, "disagree": 3, "too_close_to_tell": 1}, "on_each_pair's_order": {"agree": 103, "disagree": 7, "too_close_to_tell": 10}, "mean_difference": -0.299, "mean_absolute_difference_as_percent_of_the_mean_size": 87.7, "mean_absolute_difference_in_changes_between_members_as_percent_of_their_mean_size": 33.2}, "HISS against r²SCAN": {"on_each_member's_sign": {"agree": 11, "disagree": 4, "too_close_to_tell": 1}, "on_each_pair's_order": {"agree": 88, "disagree": 14, "too_close_to_tell": 18}, "mean_difference": -0.53, "mean_absolute_difference_as_percent_of_the_mean_size": 155.3, "mean_absolute_difference_in_changes_between_members_as_percent_of_their_mean_size": 69.7}, "HSE06, relaxed against r²SCAN": {"on_each_member's_sign": {"agree": 15, "disagree": 0}, "on_each_pair's_order": {"agree": 90, "disagree": 6, "too_close_to_tell": 9}, "mean_difference": -0.0307, "mean_absolute_difference_as_percent_of_the_mean_size": 29.7, "mean_absolute_difference_in_changes_between_members_as_percent_of_their_mean_size": 31.3}}}, {"quantity": "the level (0/−1) from the conduction edge, in eV", "methods_and_checks": ["Plane-wave PAW DFT in our DFT code, in periodic amorphous cells of about 72 metal atoms that a learned potential quenched and r²SCAN relaxed. r²SCAN found the structures, and the hybrids are single points there. DD-PBE0 has 1/ε∞ of exact exchange, and HISS is a double range-separated hybrid. Each site is an O that was chosen at random, apart from its cell's others. \"HSE06, relaxed\" is no single point, but has each structure converged again in HSE06. At each charge DFT relaxed starting structures about the site. Where a first round of those gave a form of the wanted sort, with an even number of electrons, a learned potential proposed more. The lowest form of that sort was taken, which needn't be the lowest in the cell. Where hops were searched, it then settled, step by step, into any lower minimum that it reaches with its charge kept, either over less than 0.2 eV or, if that minimum is no hop away, by a way no higher than its lowest hop. The film wasn't annealed about it. At −1 it's the ion N³⁻ at the chosen O's site, or within 2.5 Å of it. At 0 that N has one hole, and at +1 it's bonded to a neighbouring O, wherever the two then lie. A lone N with two holes, or one that is bonded to several O, wasn't searched. A single hole counts as trapped if two atoms have at least 0.45 of its spin in r²SCAN, by Hirshfeld's moments. r²SCAN tends to spread a hole, and to distort the film too little about it. It may find none where a hybrid would, and the hybrids' single points may bind one too weakly. That, or a missed form, would make the correlation energy U too low. A formation energy has the Fermi level at the same method's conduction edge, counts N from ½N₂ and O from ½O₂ at rest, and has Kumagai and Oba's correction for a charge's images. A level (q/q′) is the Fermi level at which those charges' lowest forms tie. Unless they say otherwise, levels are counted from the same method's conduction edge in the perfect cell, with its atoms at rest, so a positive one is in the band. The valence edge is that cell's highest filled level, and a level under it means that the holes would rather be in the band. Two charges' forms may lie at different places, and what is calculated from both then includes the energy of that move. A site that has no such form, as one that traps nothing, has no value. At 30 sites of ten such defects in three compositions, r²SCAN's search was repeated with up to twice the starts and other random shakes. Of their 55 forms, 51 kept their energy within 0.05 eV. The other four differed by 0.3 to 0.5 eV (20 to 35% of r²SCAN's mean gap), two each way, so a search can miss a lower form. In cells four times as large, relaxed again in r²SCAN at the lower cutoff and with no new search, 55 formation energies moved by 0.13 eV, and 39 levels by 0.12 (root mean squares; both about 9% of that gap). Those of charged added O, of two holes and of two trapped electrons moved by up to 0.5. At the same structures, 16 r²SCAN levels differed in VASP by 0.04 eV, and 47 formation energies by 0.08 (root mean squares; 3 and 6% of that gap). From each method's conduction edge, 27 two-electron levels of added O, and of N, F or Cl in an O's place, lay on average 0.60 eV higher in r²SCAN than in the RPA with G₀W₀'s edge, and 0.42 higher in HSE06 (20 and 14% of G₀W₀'s gap). DD-PBE0's and HISS's differed from the RPA's by 2 and 4% of it (root mean squares). No energy or level of this defect in an amorphous film was compared with a measurement, so those and their trends with composition are unchecked. In crystals, the enthalpies of making Zn₃N₂, GaN and InN from their metals' oxides and N₂, with O₂ given off, were compared with measured ones, at 298 K and with r²SCAN's harmonic modes. HSE06's were 8% too low (0.39 eV for each N; a root mean square), which misses our bar of 0.2 eV, DD-PBE0's 8%, r²SCAN's 6% and HISS's 3%. HSE06's changes between metals were off by 22% of the measured changes, within our bar of 50%. In crystalline ZnO, the (0/−1) level's depth under the conduction edge was compared with a measured optical threshold. HSE06's was 45% too shallow (0.95 eV), which misses our bar of 0.3 eV, r²SCAN's 72%, DD-PBE0's 30% and HISS's 27%, though a threshold can overstate a level's depth. There HSE06 puts most of the neutral form's hole on N, as is observed. The level's change between oxides is unchecked. HSE06's gap of amorphous InGaZnO₄ is 21% under measured ones, and DD-PBE0's and HISS's are 8 to 9% over."], "members": [{"member": "cell 1, site 108 (In2Zn2)", "r²SCAN": -0.31, "HSE06": -0.69, "DD-PBE0": -0.98, "HISS": -1.12, "HSE06, relaxed": -0.74}, {"member": "cell 1, site 95 (In3)", "r²SCAN": -0.08, "HSE06": -0.34, "DD-PBE0": -0.62, "HISS": -0.58, "HSE06, relaxed": -0.39}, {"member": "cell 2, site 156 (In3Zn)", "note": "One of its forms is shallow in r²SCAN.", "r²SCAN": -0.03, "HSE06": -0.39, "DD-PBE0": -0.67, "HISS": -0.75, "HSE06, relaxed": -0.39}, {"member": "cell 2, site 93 (In4)", "note": "One of its forms is shallow in r²SCAN.", "r²SCAN": -0.07, "HSE06": -0.4, "DD-PBE0": -0.69, "HISS": -0.74, "HSE06, relaxed": -0.45}, {"member": "cell 3, site 109 (In4)", "r²SCAN": -0.13, "HSE06": -0.41, "DD-PBE0": -0.69, "HISS": -0.69, "HSE06, relaxed": -0.45}, {"member": "cell 3, site 147 (In3Zn)", "r²SCAN": -0.66, "HSE06": -0.96, "DD-PBE0": -1.23, "HISS": -1.22, "HSE06, relaxed": -0.98}, {"member": "cell 4, site 144 (In3Zn)", "note": "One of its forms is shallow in r²SCAN.", "r²SCAN": -0.18, "HSE06": -0.55, "DD-PBE0": -0.84, "HISS": -0.89, "HSE06, relaxed": -0.59}, {"member": "cell 4, site 82 (In2Zn2)", "note": "One of its forms is shallow in r²SCAN.", "r²SCAN": -0.08, "HSE06": -0.39, "DD-PBE0": -0.67, "HISS": -0.66, "HSE06, relaxed": -0.42}, {"member": "cell 5, site 141 (In2Zn2)", "note": "Its defect led to a lower form of the cell. One of its forms is shallow in r²SCAN.", "r²SCAN": -0.2, "HSE06": -0.55, "DD-PBE0": -0.84, "HISS": -0.89}, {"member": "cell 5, site 156 (In4)", "r²SCAN": -0.15, "HSE06": -0.44, "DD-PBE0": -0.72, "HISS": -0.75, "HSE06, relaxed": -0.47}, {"member": "cell 6, site 158 (In3)", "r²SCAN": 0.21, "HSE06": -0.06, "DD-PBE0": -0.34, "HISS": -0.28, "HSE06, relaxed": -0.14}, {"member": "cell 6, site 77 (InZn2)", "note": "One of its forms is shallow in r²SCAN.", "r²SCAN": 0.17, "HSE06": -0.07, "DD-PBE0": -0.35, "HISS": -0.29, "HSE06, relaxed": -0.12}, {"member": "cell 7, site 121 (In2Zn)", "r²SCAN": -0.35, "HSE06": -0.52, "DD-PBE0": -0.81, "HISS": -0.79, "HSE06, relaxed": -0.57}, {"member": "cell 7, site 147 (In3Zn)", "note": "One of its forms is shallow in r²SCAN.", "r²SCAN": 0.38, "HSE06": 0.13, "DD-PBE0": -0.15, "HISS": -0.14, "HSE06, relaxed": 0.09}, {"member": "cell 8, site 105 (In4)", "note": "One of its forms is shallow in r²SCAN.", "r²SCAN": 0.33, "HSE06": 0.1, "DD-PBE0": -0.18, "HISS": -0.1, "HSE06, relaxed": 0.06}, {"member": "cell 8, site 97 (In3)", "r²SCAN": -0.14, "HSE06": -0.47, "DD-PBE0": -0.74, "HISS": -0.78, "HSE06, relaxed": -0.5}], "agreement": {"margin": 0.05, "all methods": {"on_each_member's_sign": {"agree": 11, "disagree": 4, "too_close_to_tell": 1}, "on_each_pair's_order": {"agree": 88, "disagree": 3, "too_close_to_tell": 29}}, "HSE06 against r²SCAN": {"on_each_member's_sign": {"agree": 13, "disagree": 2, "too_close_to_tell": 1}, "on_each_pair's_order": {"agree": 93, "disagree": 0, "too_close_to_tell": 27}, "mean_difference": -0.295, "mean_absolute_difference_as_percent_of_the_mean_size": 136.0, "mean_absolute_difference_in_changes_between_members_as_percent_of_their_mean_size": 23.0}, "DD-PBE0 against r²SCAN": {"on_each_member's_sign": {"agree": 11, "disagree": 4, "too_close_to_tell": 1}, "on_each_pair's_order": {"agree": 93, "disagree": 0, "too_close_to_tell": 27}, "mean_difference": -0.577, "mean_absolute_difference_as_percent_of_the_mean_size": 266.0, "mean_absolute_difference_in_changes_between_members_as_percent_of_their_mean_size": 23.6}, "HISS against r²SCAN": {"on_each_member's_sign": {"agree": 11, "disagree": 4, "too_close_to_tell": 1}, "on_each_pair's_order": {"agree": 89, "disagree": 3, "too_close_to_tell": 28}, "mean_difference": -0.586, "mean_absolute_difference_as_percent_of_the_mean_size": 270.3, "mean_absolute_difference_in_changes_between_members_as_percent_of_their_mean_size": 45.0}, "HSE06, relaxed against r²SCAN": {"on_each_member's_sign": {"agree": 12, "disagree": 2, "too_close_to_tell": 1}, "on_each_pair's_order": {"agree": 83, "disagree": 0, "too_close_to_tell": 22}, "mean_difference": -0.331, "mean_absolute_difference_as_percent_of_the_mean_size": 152.0, "mean_absolute_difference_in_changes_between_members_as_percent_of_their_mean_size": 20.6}}}, {"quantity": "the level (+1/−1) over the valence edge, in eV", "methods_and_checks": ["Plane-wave PAW DFT in our DFT code, in periodic amorphous cells of about 72 metal atoms that a learned potential quenched and r²SCAN relaxed. r²SCAN found the structures, and the hybrids are single points there. DD-PBE0 has 1/ε∞ of exact exchange, and HISS is a double range-separated hybrid. Each site is an O that was chosen at random, apart from its cell's others. \"HSE06, relaxed\" is no single point, but has each structure converged again in HSE06. At each charge DFT relaxed starting structures about the site. Where a first round of those gave a form of the wanted sort, with an even number of electrons, a learned potential proposed more. The lowest form of that sort was taken, which needn't be the lowest in the cell. Where hops were searched, it then settled, step by step, into any lower minimum that it reaches with its charge kept, either over less than 0.2 eV or, if that minimum is no hop away, by a way no higher than its lowest hop. The film wasn't annealed about it. At −1 it's the ion N³⁻ at the chosen O's site, or within 2.5 Å of it. At 0 that N has one hole, and at +1 it's bonded to a neighbouring O, wherever the two then lie. A lone N with two holes, or one that is bonded to several O, wasn't searched. A single hole counts as trapped if two atoms have at least 0.45 of its spin in r²SCAN, by Hirshfeld's moments. r²SCAN tends to spread a hole, and to distort the film too little about it. It may find none where a hybrid would, and the hybrids' single points may bind one too weakly. That, or a missed form, would make the correlation energy U too low. A formation energy has the Fermi level at the same method's conduction edge, counts N from ½N₂ and O from ½O₂ at rest, and has Kumagai and Oba's correction for a charge's images. A level (q/q′) is the Fermi level at which those charges' lowest forms tie. Unless they say otherwise, levels are counted from the same method's conduction edge in the perfect cell, with its atoms at rest, so a positive one is in the band. The valence edge is that cell's highest filled level, and a level under it means that the holes would rather be in the band. Two charges' forms may lie at different places, and what is calculated from both then includes the energy of that move. A site that has no such form, as one that traps nothing, has no value. At 30 sites of ten such defects in three compositions, r²SCAN's search was repeated with up to twice the starts and other random shakes. Of their 55 forms, 51 kept their energy within 0.05 eV. The other four differed by 0.3 to 0.5 eV (20 to 35% of r²SCAN's mean gap), two each way, so a search can miss a lower form. In cells four times as large, relaxed again in r²SCAN at the lower cutoff and with no new search, 55 formation energies moved by 0.13 eV, and 39 levels by 0.12 (root mean squares; both about 9% of that gap). Those of charged added O, of two holes and of two trapped electrons moved by up to 0.5. At the same structures, 16 r²SCAN levels differed in VASP by 0.04 eV, and 47 formation energies by 0.08 (root mean squares; 3 and 6% of that gap). From each method's conduction edge, 27 two-electron levels of added O, and of N, F or Cl in an O's place, lay on average 0.60 eV higher in r²SCAN than in the RPA with G₀W₀'s edge, and 0.42 higher in HSE06 (20 and 14% of G₀W₀'s gap). DD-PBE0's and HISS's differed from the RPA's by 2 and 4% of it (root mean squares). No energy or level of this defect in an amorphous film was compared with a measurement, so those and their trends with composition are unchecked. In crystals, the enthalpies of making Zn₃N₂, GaN and InN from their metals' oxides and N₂, with O₂ given off, were compared with measured ones, at 298 K and with r²SCAN's harmonic modes. HSE06's were 8% too low (0.39 eV for each N; a root mean square), which misses our bar of 0.2 eV, DD-PBE0's 8%, r²SCAN's 6% and HISS's 3%. HSE06's changes between metals were off by 22% of the measured changes, within our bar of 50%. In crystalline ZnO, the (0/−1) level's depth under the conduction edge was compared with a measured optical threshold. HSE06's was 45% too shallow (0.95 eV), which misses our bar of 0.3 eV, r²SCAN's 72%, DD-PBE0's 30% and HISS's 27%, though a threshold can overstate a level's depth. There HSE06 puts most of the neutral form's hole on N, as is observed. The level's change between oxides is unchecked. HSE06's gap of amorphous InGaZnO₄ is 21% under measured ones, and DD-PBE0's and HISS's are 8 to 9% over."], "members": [{"member": "cell 1, site 108 (In2Zn2)", "r²SCAN": 0.43, "HSE06": 1.37, "DD-PBE0": 1.72, "HISS": 1.88, "HSE06, relaxed": 1.39}, {"member": "cell 1, site 95 (In3)", "r²SCAN": 0.68, "HSE06": 1.48, "DD-PBE0": 1.84, "HISS": 1.85, "HSE06, relaxed": 1.5}, {"member": "cell 2, site 156 (In3Zn)", "note": "One of its forms is shallow in r²SCAN.", "r²SCAN": 0.64, "HSE06": 1.61, "DD-PBE0": 1.98, "HISS": 2.13, "HSE06, relaxed": 1.71}, {"member": "cell 2, site 93 (In4)", "note": "Its charges' forms lie 2.6 Å apart. One of its forms is shallow in r²SCAN.", "r²SCAN": 0.74, "HSE06": 1.68, "DD-PBE0": 2.04, "HISS": 2.14, "HSE06, relaxed": 1.76}, {"member": "cell 3, site 109 (In4)", "r²SCAN": 0.96, "HSE06": 1.8, "DD-PBE0": 2.16, "HISS": 2.24, "HSE06, relaxed": 1.82}, {"member": "cell 3, site 147 (In3Zn)", "r²SCAN": 1.04, "HSE06": 1.93, "DD-PBE0": 2.29, "HISS": 2.48, "HSE06, relaxed": 1.97}, {"member": "cell 4, site 144 (In3Zn)", "note": "One of its forms is shallow in r²SCAN.", "r²SCAN": 0.51, "HSE06": 1.39, "DD-PBE0": 1.75, "HISS": 1.91, "HSE06, relaxed": 1.42}, {"member": "cell 4, site 82 (In2Zn2)", "note": "One of its forms is shallow in r²SCAN.", "r²SCAN": 0.59, "HSE06": 1.52, "DD-PBE0": 1.89, "HISS": 2.09, "HSE06, relaxed": 1.56}, {"member": "cell 5, site 141 (In2Zn2)", "note": "Its defect led to a lower form of the cell. One of its forms is shallow in r²SCAN.", "r²SCAN": 0.64, "HSE06": 1.42, "DD-PBE0": 1.79, "HISS": 1.81, "HSE06, relaxed": 1.44}, {"member": "cell 5, site 156 (In4)", "r²SCAN": 0.91, "HSE06": 1.81, "DD-PBE0": 2.17, "HISS": 2.25, "HSE06, relaxed": 1.85}, {"member": "cell 6, site 158 (In3)", "note": "Its charges' forms lie 2.6 Å apart.", "r²SCAN": 0.92, "HSE06": 1.9, "DD-PBE0": 2.26, "HISS": 2.47, "HSE06, relaxed": 1.91}, {"member": "cell 6, site 77 (InZn2)", "note": "One of its forms is shallow in r²SCAN.", "r²SCAN": 0.73, "HSE06": 1.67, "DD-PBE0": 2.03, "HISS": 2.22, "HSE06, relaxed": 1.71}, {"member": "cell 7, site 121 (In2Zn)", "r²SCAN": 0.64, "HSE06": 1.57, "DD-PBE0": 1.93, "HISS": 2.04, "HSE06, relaxed": 1.6}, {"member": "cell 7, site 147 (In3Zn)", "note": "One of its forms is shallow in r²SCAN.", "r²SCAN": 1.05, "HSE06": 1.91, "DD-PBE0": 2.28, "HISS": 2.38, "HSE06, relaxed": 1.94}, {"member": "cell 8, site 105 (In4)", "note": "Its charges' forms lie 2.4 Å apart. One of its forms is shallow in r²SCAN.", "r²SCAN": 1.23, "HSE06": 2.17, "DD-PBE0": 2.54, "HISS": 2.7, "HSE06, relaxed": 2.25}, {"member": "cell 8, site 97 (In3)", "r²SCAN": 0.59, "HSE06": 1.32, "DD-PBE0": 1.68, "HISS": 1.6, "HSE06, relaxed": 1.39}], "agreement": {"margin": 0.05, "all methods": {"on_each_member's_sign": {"agree": 16, "disagree": 0}, "on_each_pair's_order": {"agree": 86, "disagree": 7, "too_close_to_tell": 27}}, "HSE06 against r²SCAN": {"on_each_member's_sign": {"agree": 16, "disagree": 0}, "on_each_pair's_order": {"agree": 93, "disagree": 1, "too_close_to_tell": 26}, "mean_difference": 0.891, "mean_absolute_difference_as_percent_of_the_mean_size": 115.9, "mean_absolute_difference_in_changes_between_members_as_percent_of_their_mean_size": 31.2}, "DD-PBE0 against r²SCAN": {"on_each_member's_sign": {"agree": 16, "disagree": 0}, "on_each_pair's_order": {"agree": 93, "disagree": 1, "too_close_to_tell": 26}, "mean_difference": 1.25, "mean_absolute_difference_as_percent_of_the_mean_size": 163.0, "mean_absolute_difference_in_changes_between_members_as_percent_of_their_mean_size": 31.4}, "HISS against r²SCAN": {"on_each_member's_sign": {"agree": 16, "disagree": 0}, "on_each_pair's_order": {"agree": 87, "disagree": 7, "too_close_to_tell": 26}, "mean_difference": 1.37, "mean_absolute_difference_as_percent_of_the_mean_size": 178.0, "mean_absolute_difference_in_changes_between_members_as_percent_of_their_mean_size": 62.8}, "HSE06, relaxed against r²SCAN": {"on_each_member's_sign": {"agree": 16, "disagree": 0}, "on_each_pair's_order": {"agree": 92, "disagree": 1, "too_close_to_tell": 27}, "mean_difference": 0.932, "mean_absolute_difference_as_percent_of_the_mean_size": 121.3, "mean_absolute_difference_in_changes_between_members_as_percent_of_their_mean_size": 36.6}}}, {"quantity": "the level (+1/0) over the valence edge, in eV", "methods_and_checks": ["Plane-wave PAW DFT in our DFT code, in periodic amorphous cells of about 72 metal atoms that a learned potential quenched and r²SCAN relaxed. r²SCAN found the structures, and the hybrids are single points there. DD-PBE0 has 1/ε∞ of exact exchange, and HISS is a double range-separated hybrid. Each site is an O that was chosen at random, apart from its cell's others. \"HSE06, relaxed\" is no single point, but has each structure converged again in HSE06. At each charge DFT relaxed starting structures about the site. Where a first round of those gave a form of the wanted sort, with an even number of electrons, a learned potential proposed more. The lowest form of that sort was taken, which needn't be the lowest in the cell. Where hops were searched, it then settled, step by step, into any lower minimum that it reaches with its charge kept, either over less than 0.2 eV or, if that minimum is no hop away, by a way no higher than its lowest hop. The film wasn't annealed about it. At −1 it's the ion N³⁻ at the chosen O's site, or within 2.5 Å of it. At 0 that N has one hole, and at +1 it's bonded to a neighbouring O, wherever the two then lie. A lone N with two holes, or one that is bonded to several O, wasn't searched. A single hole counts as trapped if two atoms have at least 0.45 of its spin in r²SCAN, by Hirshfeld's moments. r²SCAN tends to spread a hole, and to distort the film too little about it. It may find none where a hybrid would, and the hybrids' single points may bind one too weakly. That, or a missed form, would make the correlation energy U too low. A formation energy has the Fermi level at the same method's conduction edge, counts N from ½N₂ and O from ½O₂ at rest, and has Kumagai and Oba's correction for a charge's images. A level (q/q′) is the Fermi level at which those charges' lowest forms tie. Unless they say otherwise, levels are counted from the same method's conduction edge in the perfect cell, with its atoms at rest, so a positive one is in the band. The valence edge is that cell's highest filled level, and a level under it means that the holes would rather be in the band. Two charges' forms may lie at different places, and what is calculated from both then includes the energy of that move. A site that has no such form, as one that traps nothing, has no value. At 30 sites of ten such defects in three compositions, r²SCAN's search was repeated with up to twice the starts and other random shakes. Of their 55 forms, 51 kept their energy within 0.05 eV. The other four differed by 0.3 to 0.5 eV (20 to 35% of r²SCAN's mean gap), two each way, so a search can miss a lower form. In cells four times as large, relaxed again in r²SCAN at the lower cutoff and with no new search, 55 formation energies moved by 0.13 eV, and 39 levels by 0.12 (root mean squares; both about 9% of that gap). Those of charged added O, of two holes and of two trapped electrons moved by up to 0.5. At the same structures, 16 r²SCAN levels differed in VASP by 0.04 eV, and 47 formation energies by 0.08 (root mean squares; 3 and 6% of that gap). From each method's conduction edge, 27 two-electron levels of added O, and of N, F or Cl in an O's place, lay on average 0.60 eV higher in r²SCAN than in the RPA with G₀W₀'s edge, and 0.42 higher in HSE06 (20 and 14% of G₀W₀'s gap). DD-PBE0's and HISS's differed from the RPA's by 2 and 4% of it (root mean squares). No energy or level of this defect in an amorphous film was compared with a measurement, so those and their trends with composition are unchecked. In crystals, the enthalpies of making Zn₃N₂, GaN and InN from their metals' oxides and N₂, with O₂ given off, were compared with measured ones, at 298 K and with r²SCAN's harmonic modes. HSE06's were 8% too low (0.39 eV for each N; a root mean square), which misses our bar of 0.2 eV, DD-PBE0's 8%, r²SCAN's 6% and HISS's 3%. HSE06's changes between metals were off by 22% of the measured changes, within our bar of 50%. In crystalline ZnO, the (0/−1) level's depth under the conduction edge was compared with a measured optical threshold. HSE06's was 45% too shallow (0.95 eV), which misses our bar of 0.3 eV, r²SCAN's 72%, DD-PBE0's 30% and HISS's 27%, though a threshold can overstate a level's depth. There HSE06 puts most of the neutral form's hole on N, as is observed. The level's change between oxides is unchecked. HSE06's gap of amorphous InGaZnO₄ is 21% under measured ones, and DD-PBE0's and HISS's are 8 to 9% over."], "members": [{"member": "cell 1, site 108 (In2Zn2)", "r²SCAN": 0.22, "HSE06": 1.45, "DD-PBE0": 1.8, "HISS": 2.03, "HSE06, relaxed": 1.47}, {"member": "cell 1, site 95 (In3)", "r²SCAN": 0.5, "HSE06": 1.32, "DD-PBE0": 1.68, "HISS": 1.45, "HSE06, relaxed": 1.34}, {"member": "cell 2, site 156 (In3Zn)", "r²SCAN": 0.61, "HSE06": 1.8, "DD-PBE0": 2.16, "HISS": 2.31, "HSE06, relaxed": 1.87}, {"member": "cell 2, site 93 (In4)", "note": "Its charges' forms lie 2.5 Å apart.", "r²SCAN": 0.84, "HSE06": 1.95, "DD-PBE0": 2.31, "HISS": 2.33, "HSE06, relaxed": 2.03}, {"member": "cell 3, site 109 (In4)", "r²SCAN": 1.17, "HSE06": 2.13, "DD-PBE0": 2.48, "HISS": 2.42, "HSE06, relaxed": 2.16}, {"member": "cell 3, site 147 (In3Zn)", "r²SCAN": 1.84, "HSE06": 2.94, "DD-PBE0": 3.29, "HISS": 3.42, "HSE06, relaxed": 2.99}, {"member": "cell 4, site 144 (In3Zn)", "r²SCAN": 0.32, "HSE06": 1.44, "DD-PBE0": 1.8, "HISS": 1.93, "HSE06, relaxed": 1.47}, {"member": "cell 4, site 82 (In2Zn2)", "r²SCAN": 0.37, "HSE06": 1.54, "DD-PBE0": 1.89, "HISS": 2.05, "HSE06, relaxed": 1.58}, {"member": "cell 5, site 141 (In2Zn2)", "note": "Its defect led to a lower form of the cell.", "r²SCAN": 0.63, "HSE06": 1.5, "DD-PBE0": 1.88, "HISS": 1.73}, {"member": "cell 5, site 156 (In4)", "r²SCAN": 1.05, "HSE06": 2.07, "DD-PBE0": 2.43, "HISS": 2.38, "HSE06, relaxed": 2.12}, {"member": "cell 6, site 158 (In3)", "note": "Its charges' forms lie 2.5 Å apart.", "r²SCAN": 0.85, "HSE06": 2.02, "DD-PBE0": 2.37, "HISS": 2.48, "HSE06, relaxed": 2.06}, {"member": "cell 6, site 77 (InZn2)", "note": "One of its forms is shallow in r²SCAN.", "r²SCAN": 0.51, "HSE06": 1.58, "DD-PBE0": 1.93, "HISS": 1.98, "HSE06, relaxed": 1.63}, {"member": "cell 7, site 121 (In2Zn)", "r²SCAN": 0.72, "HSE06": 1.72, "DD-PBE0": 2.08, "HISS": 2.04, "HSE06, relaxed": 1.76}, {"member": "cell 7, site 147 (In3Zn)", "note": "One of its forms is shallow in r²SCAN.", "r²SCAN": 0.82, "HSE06": 1.76, "DD-PBE0": 2.11, "HISS": 2.06, "HSE06, relaxed": 1.79}, {"member": "cell 8, site 105 (In4)", "note": "Its charges' forms lie 2.3 Å apart.", "r²SCAN": 1.31, "HSE06": 2.36, "DD-PBE0": 2.72, "HISS": 2.72, "HSE06, relaxed": 2.45}, {"member": "cell 8, site 97 (In3)", "note": "Its charges' forms lie 2.2 Å apart.", "r²SCAN": 0.48, "HSE06": 1.21, "DD-PBE0": 1.57, "HISS": 1.21, "HSE06, relaxed": 1.28}], "agreement": {"margin": 0.05, "all methods": {"on_each_member's_sign": {"agree": 16, "disagree": 0}, "on_each_pair's_order": {"agree": 85, "disagree": 16, "too_close_to_tell": 19}}, "HSE06 against r²SCAN": {"on_each_member's_sign": {"agree": 16, "disagree": 0}, "on_each_pair's_order": {"agree": 97, "disagree": 8, "too_close_to_tell": 15}, "mean_difference": 1.03, "mean_absolute_difference_as_percent_of_the_mean_size": 135.2, "mean_absolute_difference_in_changes_between_members_as_percent_of_their_mean_size": 35.1}, "DD-PBE0 against r²SCAN": {"on_each_member's_sign": {"agree": 16, "disagree": 0}, "on_each_pair's_order": {"agree": 98, "disagree": 7, "too_close_to_tell": 15}, "mean_difference": 1.39, "mean_absolute_difference_as_percent_of_the_mean_size": 181.9, "mean_absolute_difference_in_changes_between_members_as_percent_of_their_mean_size": 34.3}, "HISS against r²SCAN": {"on_each_member's_sign": {"agree": 16, "disagree": 0}, "on_each_pair's_order": {"agree": 85, "disagree": 16, "too_close_to_tell": 19}, "mean_difference": 1.39, "mean_absolute_difference_as_percent_of_the_mean_size": 182.2, "mean_absolute_difference_in_changes_between_members_as_percent_of_their_mean_size": 71.9}, "HSE06, relaxed against r²SCAN": {"on_each_member's_sign": {"agree": 15, "disagree": 0}, "on_each_pair's_order": {"agree": 86, "disagree": 8, "too_close_to_tell": 11}, "mean_difference": 1.09, "mean_absolute_difference_as_percent_of_the_mean_size": 141.2, "mean_absolute_difference_in_changes_between_members_as_percent_of_their_mean_size": 33.0}}}, {"quantity": "the level (0/−1) over the valence edge, in eV", "methods_and_checks": ["Plane-wave PAW DFT in our DFT code, in periodic amorphous cells of about 72 metal atoms that a learned potential quenched and r²SCAN relaxed. r²SCAN found the structures, and the hybrids are single points there. DD-PBE0 has 1/ε∞ of exact exchange, and HISS is a double range-separated hybrid. Each site is an O that was chosen at random, apart from its cell's others. \"HSE06, relaxed\" is no single point, but has each structure converged again in HSE06. At each charge DFT relaxed starting structures about the site. Where a first round of those gave a form of the wanted sort, with an even number of electrons, a learned potential proposed more. The lowest form of that sort was taken, which needn't be the lowest in the cell. Where hops were searched, it then settled, step by step, into any lower minimum that it reaches with its charge kept, either over less than 0.2 eV or, if that minimum is no hop away, by a way no higher than its lowest hop. The film wasn't annealed about it. At −1 it's the ion N³⁻ at the chosen O's site, or within 2.5 Å of it. At 0 that N has one hole, and at +1 it's bonded to a neighbouring O, wherever the two then lie. A lone N with two holes, or one that is bonded to several O, wasn't searched. A single hole counts as trapped if two atoms have at least 0.45 of its spin in r²SCAN, by Hirshfeld's moments. r²SCAN tends to spread a hole, and to distort the film too little about it. It may find none where a hybrid would, and the hybrids' single points may bind one too weakly. That, or a missed form, would make the correlation energy U too low. A formation energy has the Fermi level at the same method's conduction edge, counts N from ½N₂ and O from ½O₂ at rest, and has Kumagai and Oba's correction for a charge's images. A level (q/q′) is the Fermi level at which those charges' lowest forms tie. Unless they say otherwise, levels are counted from the same method's conduction edge in the perfect cell, with its atoms at rest, so a positive one is in the band. The valence edge is that cell's highest filled level, and a level under it means that the holes would rather be in the band. Two charges' forms may lie at different places, and what is calculated from both then includes the energy of that move. A site that has no such form, as one that traps nothing, has no value. At 30 sites of ten such defects in three compositions, r²SCAN's search was repeated with up to twice the starts and other random shakes. Of their 55 forms, 51 kept their energy within 0.05 eV. The other four differed by 0.3 to 0.5 eV (20 to 35% of r²SCAN's mean gap), two each way, so a search can miss a lower form. In cells four times as large, relaxed again in r²SCAN at the lower cutoff and with no new search, 55 formation energies moved by 0.13 eV, and 39 levels by 0.12 (root mean squares; both about 9% of that gap). Those of charged added O, of two holes and of two trapped electrons moved by up to 0.5. At the same structures, 16 r²SCAN levels differed in VASP by 0.04 eV, and 47 formation energies by 0.08 (root mean squares; 3 and 6% of that gap). From each method's conduction edge, 27 two-electron levels of added O, and of N, F or Cl in an O's place, lay on average 0.60 eV higher in r²SCAN than in the RPA with G₀W₀'s edge, and 0.42 higher in HSE06 (20 and 14% of G₀W₀'s gap). DD-PBE0's and HISS's differed from the RPA's by 2 and 4% of it (root mean squares). No energy or level of this defect in an amorphous film was compared with a measurement, so those and their trends with composition are unchecked. In crystals, the enthalpies of making Zn₃N₂, GaN and InN from their metals' oxides and N₂, with O₂ given off, were compared with measured ones, at 298 K and with r²SCAN's harmonic modes. HSE06's were 8% too low (0.39 eV for each N; a root mean square), which misses our bar of 0.2 eV, DD-PBE0's 8%, r²SCAN's 6% and HISS's 3%. HSE06's changes between metals were off by 22% of the measured changes, within our bar of 50%. In crystalline ZnO, the (0/−1) level's depth under the conduction edge was compared with a measured optical threshold. HSE06's was 45% too shallow (0.95 eV), which misses our bar of 0.3 eV, r²SCAN's 72%, DD-PBE0's 30% and HISS's 27%, though a threshold can overstate a level's depth. There HSE06 puts most of the neutral form's hole on N, as is observed. The level's change between oxides is unchecked. HSE06's gap of amorphous InGaZnO₄ is 21% under measured ones, and DD-PBE0's and HISS's are 8 to 9% over."], "members": [{"member": "cell 1, site 108 (In2Zn2)", "r²SCAN": 0.63, "HSE06": 1.28, "DD-PBE0": 1.64, "HISS": 1.72, "HSE06, relaxed": 1.31}, {"member": "cell 1, site 95 (In3)", "r²SCAN": 0.86, "HSE06": 1.64, "DD-PBE0": 2.0, "HISS": 2.25, "HSE06, relaxed": 1.66}, {"member": "cell 2, site 156 (In3Zn)", "note": "One of its forms is shallow in r²SCAN.", "r²SCAN": 0.68, "HSE06": 1.43, "DD-PBE0": 1.79, "HISS": 1.94, "HSE06, relaxed": 1.56}, {"member": "cell 2, site 93 (In4)", "note": "One of its forms is shallow in r²SCAN.", "r²SCAN": 0.64, "HSE06": 1.41, "DD-PBE0": 1.77, "HISS": 1.95, "HSE06, relaxed": 1.49}, {"member": "cell 3, site 109 (In4)", "r²SCAN": 0.75, "HSE06": 1.47, "DD-PBE0": 1.83, "HISS": 2.06, "HSE06, relaxed": 1.49}, {"member": "cell 3, site 147 (In3Zn)", "r²SCAN": 0.23, "HSE06": 0.92, "DD-PBE0": 1.29, "HISS": 1.53, "HSE06, relaxed": 0.96}, {"member": "cell 4, site 144 (In3Zn)", "note": "One of its forms is shallow in r²SCAN.", "r²SCAN": 0.71, "HSE06": 1.34, "DD-PBE0": 1.71, "HISS": 1.89, "HSE06, relaxed": 1.38}, {"member": "cell 4, site 82 (In2Zn2)", "note": "One of its forms is shallow in r²SCAN.", "r²SCAN": 0.81, "HSE06": 1.51, "DD-PBE0": 1.88, "HISS": 2.13, "HSE06, relaxed": 1.55}, {"member": "cell 5, site 141 (In2Zn2)", "note": "Its defect led to a lower form of the cell. One of its forms is shallow in r²SCAN.", "r²SCAN": 0.64, "HSE06": 1.34, "DD-PBE0": 1.71, "HISS": 1.89}, {"member": "cell 5, site 156 (In4)", "r²SCAN": 0.77, "HSE06": 1.54, "DD-PBE0": 1.91, "HISS": 2.12, "HSE06, relaxed": 1.58}, {"member": "cell 6, site 158 (In3)", "r²SCAN": 0.99, "HSE06": 1.78, "DD-PBE0": 2.15, "HISS": 2.47, "HSE06, relaxed": 1.76}, {"member": "cell 6, site 77 (InZn2)", "note": "One of its forms is shallow in r²SCAN.", "r²SCAN": 0.95, "HSE06": 1.76, "DD-PBE0": 2.13, "HISS": 2.45, "HSE06, relaxed": 1.79}, {"member": "cell 7, site 121 (In2Zn)", "r²SCAN": 0.56, "HSE06": 1.42, "DD-PBE0": 1.78, "HISS": 2.04, "HSE06, relaxed": 1.44}, {"member": "cell 7, site 147 (In3Zn)", "note": "One of its forms is shallow in r²SCAN.", "r²SCAN": 1.29, "HSE06": 2.07, "DD-PBE0": 2.44, "HISS": 2.69, "HSE06, relaxed": 2.1}, {"member": "cell 8, site 105 (In4)", "note": "One of its forms is shallow in r²SCAN.", "r²SCAN": 1.16, "HSE06": 1.99, "DD-PBE0": 2.36, "HISS": 2.67, "HSE06, relaxed": 2.05}, {"member": "cell 8, site 97 (In3)", "r²SCAN": 0.69, "HSE06": 1.42, "DD-PBE0": 1.79, "HISS": 1.99, "HSE06, relaxed": 1.49}], "agreement": {"margin": 0.05, "all methods": {"on_each_member's_sign": {"agree": 16, "disagree": 0}, "on_each_pair's_order": {"agree": 88, "disagree": 7, "too_close_to_tell": 25}}, "HSE06 against r²SCAN": {"on_each_member's_sign": {"agree": 16, "disagree": 0}, "on_each_pair's_order": {"agree": 92, "disagree": 4, "too_close_to_tell": 24}, "mean_difference": 0.747, "mean_absolute_difference_as_percent_of_the_mean_size": 96.8, "mean_absolute_difference_in_changes_between_members_as_percent_of_their_mean_size": 27.1}, "DD-PBE0 against r²SCAN": {"on_each_member's_sign": {"agree": 16, "disagree": 0}, "on_each_pair's_order": {"agree": 92, "disagree": 4, "too_close_to_tell": 24}, "mean_difference": 1.11, "mean_absolute_difference_as_percent_of_the_mean_size": 144.2, "mean_absolute_difference_in_changes_between_members_as_percent_of_their_mean_size": 27.0}, "HISS against r²SCAN": {"on_each_member's_sign": {"agree": 16, "disagree": 0}, "on_each_pair's_order": {"agree": 94, "disagree": 6, "too_close_to_tell": 20}, "mean_difference": 1.34, "mean_absolute_difference_as_percent_of_the_mean_size": 173.4, "mean_absolute_difference_in_changes_between_members_as_percent_of_their_mean_size": 49.4}, "HSE06, relaxed against r²SCAN": {"on_each_member's_sign": {"agree": 15, "disagree": 0}, "on_each_pair's_order": {"agree": 81, "disagree": 4, "too_close_to_tell": 20}, "mean_difference": 0.793, "mean_absolute_difference_as_percent_of_the_mean_size": 101.5, "mean_absolute_difference_in_changes_between_members_as_percent_of_their_mean_size": 29.0}}}, {"quantity": "the correlation energy U, which is the second electron's level less the first's, in eV", "methods_and_checks": ["Plane-wave PAW DFT in our DFT code, in periodic amorphous cells of about 72 metal atoms that a learned potential quenched and r²SCAN relaxed. r²SCAN found the structures, and the hybrids are single points there. DD-PBE0 has 1/ε∞ of exact exchange, and HISS is a double range-separated hybrid. Each site is an O that was chosen at random, apart from its cell's others. \"HSE06, relaxed\" is no single point, but has each structure converged again in HSE06. At each charge DFT relaxed starting structures about the site. Where a first round of those gave a form of the wanted sort, with an even number of electrons, a learned potential proposed more. The lowest form of that sort was taken, which needn't be the lowest in the cell. Where hops were searched, it then settled, step by step, into any lower minimum that it reaches with its charge kept, either over less than 0.2 eV or, if that minimum is no hop away, by a way no higher than its lowest hop. The film wasn't annealed about it. At −1 it's the ion N³⁻ at the chosen O's site, or within 2.5 Å of it. At 0 that N has one hole, and at +1 it's bonded to a neighbouring O, wherever the two then lie. A lone N with two holes, or one that is bonded to several O, wasn't searched. A single hole counts as trapped if two atoms have at least 0.45 of its spin in r²SCAN, by Hirshfeld's moments. r²SCAN tends to spread a hole, and to distort the film too little about it. It may find none where a hybrid would, and the hybrids' single points may bind one too weakly. That, or a missed form, would make the correlation energy U too low. A formation energy has the Fermi level at the same method's conduction edge, counts N from ½N₂ and O from ½O₂ at rest, and has Kumagai and Oba's correction for a charge's images. A level (q/q′) is the Fermi level at which those charges' lowest forms tie. Unless they say otherwise, levels are counted from the same method's conduction edge in the perfect cell, with its atoms at rest, so a positive one is in the band. The valence edge is that cell's highest filled level, and a level under it means that the holes would rather be in the band. Two charges' forms may lie at different places, and what is calculated from both then includes the energy of that move. A site that has no such form, as one that traps nothing, has no value. At 30 sites of ten such defects in three compositions, r²SCAN's search was repeated with up to twice the starts and other random shakes. Of their 55 forms, 51 kept their energy within 0.05 eV. The other four differed by 0.3 to 0.5 eV (20 to 35% of r²SCAN's mean gap), two each way, so a search can miss a lower form. In cells four times as large, relaxed again in r²SCAN at the lower cutoff and with no new search, 55 formation energies moved by 0.13 eV, and 39 levels by 0.12 (root mean squares; both about 9% of that gap). Those of charged added O, of two holes and of two trapped electrons moved by up to 0.5. At the same structures, 16 r²SCAN levels differed in VASP by 0.04 eV, and 47 formation energies by 0.08 (root mean squares; 3 and 6% of that gap). From each method's conduction edge, 27 two-electron levels of added O, and of N, F or Cl in an O's place, lay on average 0.60 eV higher in r²SCAN than in the RPA with G₀W₀'s edge, and 0.42 higher in HSE06 (20 and 14% of G₀W₀'s gap). DD-PBE0's and HISS's differed from the RPA's by 2 and 4% of it (root mean squares). No energy or level of this defect in an amorphous film was compared with a measurement, so those and their trends with composition are unchecked. In crystals, the enthalpies of making Zn₃N₂, GaN and InN from their metals' oxides and N₂, with O₂ given off, were compared with measured ones, at 298 K and with r²SCAN's harmonic modes. HSE06's were 8% too low (0.39 eV for each N; a root mean square), which misses our bar of 0.2 eV, DD-PBE0's 8%, r²SCAN's 6% and HISS's 3%. HSE06's changes between metals were off by 22% of the measured changes, within our bar of 50%. In crystalline ZnO, the (0/−1) level's depth under the conduction edge was compared with a measured optical threshold. HSE06's was 45% too shallow (0.95 eV), which misses our bar of 0.3 eV, r²SCAN's 72%, DD-PBE0's 30% and HISS's 27%, though a threshold can overstate a level's depth. There HSE06 puts most of the neutral form's hole on N, as is observed. The level's change between oxides is unchecked. HSE06's gap of amorphous InGaZnO₄ is 21% under measured ones, and DD-PBE0's and HISS's are 8 to 9% over."], "members": [{"member": "cell 1, site 108 (In2Zn2)", "r²SCAN": 0.41, "HSE06": -0.16, "DD-PBE0": -0.16, "HISS": -0.31, "HSE06, relaxed": -0.16}, {"member": "cell 1, site 95 (In3)", "r²SCAN": 0.36, "HSE06": 0.32, "DD-PBE0": 0.32, "HISS": 0.8, "HSE06, relaxed": 0.32}, {"member": "cell 2, site 156 (In3Zn)", "note": "One of its forms is shallow in r²SCAN.", "r²SCAN": 0.07, "HSE06": -0.38, "DD-PBE0": -0.38, "HISS": -0.38, "HSE06, relaxed": -0.32}, {"member": "cell 2, site 93 (In4)", "note": "Its charges' forms lie up to 2.6 Å apart. One of its forms is shallow in r²SCAN.", "r²SCAN": -0.2, "HSE06": -0.53, "DD-PBE0": -0.53, "HISS": -0.38, "HSE06, relaxed": -0.54}, {"member": "cell 3, site 109 (In4)", "r²SCAN": -0.42, "HSE06": -0.66, "DD-PBE0": -0.65, "HISS": -0.36, "HSE06, relaxed": -0.68}, {"member": "cell 3, site 147 (In3Zn)", "r²SCAN": -1.61, "HSE06": -2.03, "DD-PBE0": -2.01, "HISS": -1.88, "HSE06, relaxed": -2.03}, {"member": "cell 4, site 144 (In3Zn)", "note": "One of its forms is shallow in r²SCAN.", "r²SCAN": 0.38, "HSE06": -0.09, "DD-PBE0": -0.09, "HISS": -0.04, "HSE06, relaxed": -0.09}, {"member": "cell 4, site 82 (In2Zn2)", "note": "One of its forms is shallow in r²SCAN.", "r²SCAN": 0.44, "HSE06": -0.02, "DD-PBE0": -0.01, "HISS": 0.08, "HSE06, relaxed": -0.03}, {"member": "cell 5, site 141 (In2Zn2)", "note": "Its defect led to a lower form of the cell. One of its forms is shallow in r²SCAN.", "r²SCAN": 0.01, "HSE06": -0.16, "DD-PBE0": -0.17, "HISS": 0.16}, {"member": "cell 5, site 156 (In4)", "r²SCAN": -0.28, "HSE06": -0.53, "DD-PBE0": -0.52, "HISS": -0.27, "HSE06, relaxed": -0.54}, {"member": "cell 6, site 158 (In3)", "note": "Its charges' forms lie up to 2.6 Å apart.", "r²SCAN": 0.13, "HSE06": -0.24, "DD-PBE0": -0.22, "HISS": -0.01, "HSE06, relaxed": -0.3}, {"member": "cell 6, site 77 (InZn2)", "note": "One of its forms is shallow in r²SCAN.", "r²SCAN": 0.44, "HSE06": 0.18, "DD-PBE0": 0.2, "HISS": 0.48, "HSE06, relaxed": 0.16}, {"member": "cell 7, site 121 (In2Zn)", "r²SCAN": -0.16, "HSE06": -0.29, "DD-PBE0": -0.29, "HISS": 0.0, "HSE06, relaxed": -0.31}, {"member": "cell 7, site 147 (In3Zn)", "note": "One of its forms is shallow in r²SCAN.", "r²SCAN": 0.46, "HSE06": 0.32, "DD-PBE0": 0.33, "HISS": 0.63, "HSE06, relaxed": 0.31}, {"member": "cell 8, site 105 (In4)", "note": "Its charges' forms lie up to 2.4 Å apart. One of its forms is shallow in r²SCAN.", "r²SCAN": -0.15, "HSE06": -0.37, "DD-PBE0": -0.36, "HISS": -0.05, "HSE06, relaxed": -0.4}, {"member": "cell 8, site 97 (In3)", "note": "Its charges' forms lie up to 2.2 Å apart.", "r²SCAN": 0.2, "HSE06": 0.21, "DD-PBE0": 0.22, "HISS": 0.78, "HSE06, relaxed": 0.21}], "agreement": {"margin": 0.05, "all methods": {"on_each_member's_sign": {"agree": 8, "disagree": 5, "too_close_to_tell": 3}, "on_each_pair's_order": {"agree": 76, "disagree": 20, "too_close_to_tell": 24}}, "HSE06 against r²SCAN": {"on_each_member's_sign": {"agree": 10, "disagree": 4, "too_close_to_tell": 2}, "on_each_pair's_order": {"agree": 94, "disagree": 8, "too_close_to_tell": 18}, "mean_difference": -0.282, "mean_absolute_difference_as_percent_of_the_mean_size": 79.2, "mean_absolute_difference_in_changes_between_members_as_percent_of_their_mean_size": 37.5}, "DD-PBE0 against r²SCAN": {"on_each_member's_sign": {"agree": 10, "disagree": 4, "too_close_to_tell": 2}, "on_each_pair's_order": {"agree": 95, "disagree": 7, "too_close_to_tell": 18}, "mean_difference": -0.275, "mean_absolute_difference_as_percent_of_the_mean_size": 77.6, "mean_absolute_difference_in_changes_between_members_as_percent_of_their_mean_size": 37.3}, "HISS against r²SCAN": {"on_each_member's_sign": {"agree": 9, "disagree": 2, "too_close_to_tell": 5}, "on_each_pair's_order": {"agree": 77, "disagree": 20, "too_close_to_tell": 23}, "mean_difference": -0.0519, "mean_absolute_difference_as_percent_of_the_mean_size": 74.3, "mean_absolute_difference_in_changes_between_members_as_percent_of_their_mean_size": 75.4}, "HSE06, relaxed against r²SCAN": {"on_each_member's_sign": {"agree": 10, "disagree": 4, "too_close_to_tell": 1}, "on_each_pair's_order": {"agree": 82, "disagree": 5, "too_close_to_tell": 18}, "mean_difference": -0.298, "mean_absolute_difference_as_percent_of_the_mean_size": 78.6, "mean_absolute_difference_in_changes_between_members_as_percent_of_their_mean_size": 35.9}}}, {"quantity": "the formation energy at charge +1, in eV"}, {"quantity": "the formation energy at charge 0, in eV"}, {"quantity": "the formation energy at charge −1, in eV"}, {"quantity": "the energy of filling the same site's vacancy from ½N₂, from charge 0 to −1, with electrons at the conduction edge, in eV"}, {"quantity": "the energy of filling the same site's vacancy from ½N₂, from charge +2 to −1, with electrons at the conduction edge, in eV"}]}